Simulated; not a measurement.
{"material": "amorphous Fe₅₀Ni₂₅P₂₅", "nominal_atomic_percent": {"Fe": 50.0, "Ni": 25.0, "P": 25.0}, "how_its_cells_were_made": "The learned potential PET-OMat-S 1.0 cooled 4 melts of about 96 atoms (starting temperature 1400 to 1500 K) at 16 to 17 K/ps, with its pressure corrected to DFT's, to 45% of their starting temperature, and then to 300 K in a few ps. VASP, in r²SCAN at one k-point, with collinear spin from a ferromagnetic start, then relaxed each glass's atoms and volume at 0 K. So fast a quench leaves more disorder than a real glass has, and the composition may really crystallise or unmix.", "cell": "Number 4 of 4. One cell's values scatter about the glass's.", "atoms_in_the_cell": {"Fe": 48, "Ni": 24, "P": 24}, "structure": {"method": "A learned potential's quench, relaxed in r²SCAN by VASP.", "cubic_cell_side_angstrom": 10.338, "positions_angstrom": {"Fe": [[1.03, 7.7, 3.9], [4.2, 8.93, 8.58], [5.47, 9.95, 1.83], [5.97, 4.27, 5.75], [7.67, 8.19, 5.85], [7.67, 4.02, 7.6], [0.9, 2.62, 0.01], [1.58, 7.78, 1.31], [2.35, 4.99, 0.63], [3.69, 0.29, 5.05], [8.3, 5.87, 1.11], [2.14, 3.78, 2.96], [5.61, 6.96, 5.16], [4.55, 4.67, 9.83], [4.28, 1.37, 2.89], [9.44, 3.02, 1.99], [4.36, 4.09, 2.11], [3.05, 9.49, 2.72], [8.61, 3.44, 9.95], [6.71, 8.03, 0.55], [8.0, 5.58, 5.21], [5.17, 2.12, 0.64], [7.06, 1.11, 3.15], [6.83, 3.89, 1.36], [0.09, 8.19, 6.26], [6.67, 8.18, 8.34], [9.51, 8.05, 1.63], [3.11, 6.35, 2.57], [6.11, 10.28, 7.14], [9.0, 9.25, 3.85], [0.2, 8.72, 8.81], [6.18, 5.26, 3.47], [2.36, 6.75, 6.32], [4.54, 6.29, 7.32], [6.98, 5.7, 9.34], [2.31, 4.74, 8.31], [5.68, 9.48, 4.41], [3.48, 0.37, 0.47], [0.3, 6.54, 10.02], [10.1, 4.47, 8.22], [1.89, 4.04, 5.97], [8.52, 9.72, 7.58], [3.36, 7.96, 4.54], [0.03, 3.66, 4.16], [8.39, 9.73, 10.02], [7.25, 7.43, 3.11], [5.49, 6.09, 1.31], [8.89, 6.71, 7.69]], "Ni": [[0.78, 10.24, 0.43], [7.47, 1.48, 8.73], [1.13, 10.23, 4.72], [1.45, 1.37, 2.47], [2.45, 9.19, 6.63], [3.25, 2.61, 9.35], [9.38, 0.48, 1.99], [5.91, 1.6, 5.34], [7.84, 3.25, 4.27], [2.76, 6.91, 9.28], [7.38, 1.43, 0.86], [4.05, 8.17, 0.79], [3.1, 1.94, 6.92], [8.19, 1.85, 6.48], [9.95, 1.38, 8.34], [3.81, 5.34, 4.8], [0.07, 5.72, 5.82], [2.03, 0.4, 8.56], [9.33, 1.36, 4.21], [5.42, 2.54, 7.65], [5.94, 10.23, 9.77], [0.42, 1.98, 6.12], [3.88, 2.91, 4.82], [0.35, 5.62, 2.29]], "P": [[2.87, 2.54, 1.17], [5.75, 3.0, 3.6], [9.24, 7.22, 4.53], [6.82, 6.15, 6.98], [0.84, 6.54, 7.88], [4.32, 0.84, 8.56], [8.56, 4.96, 3.1], [1.38, 2.68, 8.08], [4.95, 7.77, 2.84], [10.29, 4.57, 0.39], [9.28, 3.76, 6.09], [8.61, 7.49, 9.76], [1.91, 2.01, 4.53], [6.44, 3.36, 9.43], [4.58, 8.64, 6.4], [0.52, 10.24, 6.93], [0.71, 9.59, 2.62], [4.98, 6.97, 9.56], [1.65, 5.57, 4.22], [4.01, 4.07, 6.82], [7.66, 9.53, 1.99], [9.41, 1.39, 0.05], [7.69, 0.12, 5.31], [2.31, 8.96, 9.87]]}}, "density": {"method": "The volume that VASP's r²SCAN gave after the learned potential's quench.", "known_error": "Against 31 measured amorphous metals it was 3% high on average, and its root-mean-square error in a change was 9%.", "g_per_cm3": 7.26}}